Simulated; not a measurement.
{"series": "Ions by the loss of X from CI3X, in the gas", "what_changes": "the ligand X", "about": "These values are gathered from the members' own records, and the series may have further members that aren't given here. A pair of members is compared in the methods that have both. The methods disagree on it if two put it in opposite orders, each by more than any stated margin, and it's otherwise too close to tell if one is within that margin. Signs are counted likewise. A percentage is null where the mean size is within the margin. Agreement between methods doesn't show that they're right.", "quantities": [{"quantity": "the threshold at 0 K of dissociative attachment, with the electron on what is lost, in eV", "methods_and_checks": ["A threshold is the least energy that an electron has to bring for the parts at rest, with no barrier or resonance calculated, and a negative one means that the step gives out energy. Single points in PySCF, in a triple-zeta basis with diffuse functions (quadruple zeta for CCSD(T)), on ωB97X-D3(BJ) structures, with a shared spin–orbit shift and, unless the value is vertical, zero-point energy. A member may never have been made. Each ion has the lowest form that any start reached. Other isomers weren't searched for, and may lie lower. Thresholds of attachment aren't checked against measurements."], "members": [{"member": "e⁻ + CHI3 → CI3 + H⁻ (X = H)", "ωB97M-V": 3.14, "PBE0-D3(BJ)": 3.11, "r²SCAN-D4": 2.95, "B2GP-PLYP-D3(BJ)": 3.29, "CCSD(T)": 3.13}, {"member": "e⁻ + CFI3 → CI3 + F⁻ (X = F)", "ωB97M-V": 0.94, "PBE0-D3(BJ)": 0.86, "r²SCAN-D4": 0.82, "B2GP-PLYP-D3(BJ)": 0.77, "CCSD(T)": 0.81}, {"member": "e⁻ + CClI3 → CI3 + Cl⁻ (X = Cl)", "ωB97M-V": -0.74, "PBE0-D3(BJ)": -0.81, "r²SCAN-D4": -0.97, "B2GP-PLYP-D3(BJ)": -0.74, "CCSD(T)": -0.77}, {"member": "e⁻ + CBrI3 → CI3 + Br⁻ (X = Br)", "ωB97M-V": -1.09, "PBE0-D3(BJ)": -1.17, "r²SCAN-D4": -1.35, "B2GP-PLYP-D3(BJ)": -1.03, "CCSD(T)": -1.12}, {"member": "e⁻ + CI4 → CI3 + I⁻ (X = I)", "ωB97M-V": -1.38, "PBE0-D3(BJ)": -1.47, "r²SCAN-D4": -1.68, "B2GP-PLYP-D3(BJ)": -1.25, "CCSD(T)": -1.39}], "agreement": {"margin": 0.05, "all methods": {"on_each_member's_sign": {"agree": 5, "disagree": 0}, "on_each_pair's_order": {"agree": 10, "disagree": 0}}, "PBE0-D3(BJ) against ωB97M-V": {"on_each_member's_sign": {"agree": 5, "disagree": 0}, "on_each_pair's_order": {"agree": 10, "disagree": 0}, "mean_difference": -0.07, "mean_absolute_difference_as_percent_of_the_mean_size": 4.8, "mean_absolute_difference_in_changes_between_members_as_percent_of_their_mean_size": 1.2}, "r²SCAN-D4 against ωB97M-V": {"on_each_member's_sign": {"agree": 5, "disagree": 0}, "on_each_pair's_order": {"agree": 10, "disagree": 0}, "mean_difference": -0.22, "mean_absolute_difference_as_percent_of_the_mean_size": 15.1, "mean_absolute_difference_in_changes_between_members_as_percent_of_their_mean_size": 3.9}, "B2GP-PLYP-D3(BJ) against ωB97M-V": {"on_each_member's_sign": {"agree": 5, "disagree": 0}, "on_each_pair's_order": {"agree": 10, "disagree": 0}, "mean_difference": 0.034, "mean_absolute_difference_as_percent_of_the_mean_size": 7.0, "mean_absolute_difference_in_changes_between_members_as_percent_of_their_mean_size": 7.0}, "CCSD(T) against ωB97M-V": {"on_each_member's_sign": {"agree": 5, "disagree": 0}, "on_each_pair's_order": {"agree": 10, "disagree": 0}, "mean_difference": -0.042, "mean_absolute_difference_as_percent_of_the_mean_size": 2.9, "mean_absolute_difference_in_changes_between_members_as_percent_of_their_mean_size": 2.3}}}, {"quantity": "the threshold at 0 K of dissociative ionisation, in eV", "methods_and_checks": ["A threshold is the least energy that an electron has to bring for the parts at rest, with no barrier or resonance calculated, and a negative one means that the step gives out energy. Single points in PySCF, in a triple-zeta basis with diffuse functions (quadruple zeta for CCSD(T)), on ωB97X-D3(BJ) structures, with a shared spin–orbit shift and, unless the value is vertical, zero-point energy. A member may never have been made. Each ion has the lowest form that any start reached. Other isomers weren't searched for, and may lie lower. The check that follows covers only the members that are marked as within it. On 16 measured thresholds of dissociative ionisation (of halomethanes, three hydrides and three carbonyls), ωB97M-V is off by a mean of 0.25 eV (2.1%), which passes the limit of 3% that was set beforehand, as do its trends."], "members": [{"member": "e⁻ + CHI3 → CI3⁺ + H + 2 e⁻ (X = H)", "note": "It's within the check.", "ωB97M-V": 11.43, "PBE0-D3(BJ)": 11.18, "r²SCAN-D4": 11.06, "B2GP-PLYP-D3(BJ)": 11.14, "CCSD(T)": 11.31}, {"member": "e⁻ + CFI3 → CI3⁺ + F + 2 e⁻ (X = F)", "note": "It's within the check.", "ωB97M-V": 11.81, "PBE0-D3(BJ)": 11.56, "r²SCAN-D4": 11.55, "B2GP-PLYP-D3(BJ)": 11.47, "CCSD(T)": 11.62}, {"member": "e⁻ + CClI3 → CI3⁺ + Cl + 2 e⁻ (X = Cl)", "note": "It's within the check.", "ωB97M-V": 10.38, "PBE0-D3(BJ)": 10.2, "r²SCAN-D4": 10.03, "B2GP-PLYP-D3(BJ)": 10.12, "CCSD(T)": 10.21}, {"member": "e⁻ + CBrI3 → CI3⁺ + Br + 2 e⁻ (X = Br)", "note": "It's within the check.", "ωB97M-V": 9.67, "PBE0-D3(BJ)": 9.57, "r²SCAN-D4": 9.41, "B2GP-PLYP-D3(BJ)": 9.55, "CCSD(T)": 9.6}, {"member": "e⁻ + CI4 → CI3⁺ + I + 2 e⁻ (X = I)", "note": "It's within the check.", "ωB97M-V": 9.07, "PBE0-D3(BJ)": 8.99, "r²SCAN-D4": 8.76, "B2GP-PLYP-D3(BJ)": 9.01, "CCSD(T)": 9.01}], "agreement": {"margin": 0.05, "all methods": {"on_each_member's_sign": {"agree": 5, "disagree": 0}, "on_each_pair's_order": {"agree": 10, "disagree": 0}}, "PBE0-D3(BJ) against ωB97M-V": {"on_each_member's_sign": {"agree": 5, "disagree": 0}, "on_each_pair's_order": {"agree": 10, "disagree": 0}, "mean_difference": -0.172, "mean_absolute_difference_as_percent_of_the_mean_size": 1.6, "mean_absolute_difference_in_changes_between_members_as_percent_of_their_mean_size": 6.8}, "r²SCAN-D4 against ωB97M-V": {"on_each_member's_sign": {"agree": 5, "disagree": 0}, "on_each_pair's_order": {"agree": 10, "disagree": 0}, "mean_difference": -0.31, "mean_absolute_difference_as_percent_of_the_mean_size": 3.0, "mean_absolute_difference_in_changes_between_members_as_percent_of_their_mean_size": 4.3}, "B2GP-PLYP-D3(BJ) against ωB97M-V": {"on_each_member's_sign": {"agree": 5, "disagree": 0}, "on_each_pair's_order": {"agree": 10, "disagree": 0}, "mean_difference": -0.214, "mean_absolute_difference_as_percent_of_the_mean_size": 2.0, "mean_absolute_difference_in_changes_between_members_as_percent_of_their_mean_size": 10.1}, "CCSD(T) against ωB97M-V": {"on_each_member's_sign": {"agree": 5, "disagree": 0}, "on_each_pair's_order": {"agree": 10, "disagree": 0}, "mean_difference": -0.122, "mean_absolute_difference_as_percent_of_the_mean_size": 1.2, "mean_absolute_difference_in_changes_between_members_as_percent_of_their_mean_size": 5.0}}}, {"quantity": "the threshold at 0 K of dissociative attachment, with the electron on what remains, in eV", "methods_and_checks": ["A threshold is the least energy that an electron has to bring for the parts at rest, with no barrier or resonance calculated, and a negative one means that the step gives out energy. Single points in PySCF, in a triple-zeta basis with diffuse functions (quadruple zeta for CCSD(T)), on ωB97X-D3(BJ) structures, with a shared spin–orbit shift and, unless the value is vertical, zero-point energy. A member may never have been made. Each ion has the lowest form that any start reached. Other isomers weren't searched for, and may lie lower. Thresholds of attachment aren't checked against measurements."], "members": [{"member": "e⁻ + CHI3 → CI3⁻ + H (X = H)", "ωB97M-V": 1.52, "PBE0-D3(BJ)": 1.38, "r²SCAN-D4": 1.22, "B2GP-PLYP-D3(BJ)": 1.41, "CCSD(T)": 1.39}, {"member": "e⁻ + CFI3 → CI3⁻ + F (X = F)", "ωB97M-V": 1.9, "PBE0-D3(BJ)": 1.76, "r²SCAN-D4": 1.71, "B2GP-PLYP-D3(BJ)": 1.74, "CCSD(T)": 1.69}, {"member": "e⁻ + CClI3 → CI3⁻ + Cl (X = Cl)", "ωB97M-V": 0.47, "PBE0-D3(BJ)": 0.39, "r²SCAN-D4": 0.19, "B2GP-PLYP-D3(BJ)": 0.39, "CCSD(T)": 0.29}, {"member": "e⁻ + CBrI3 → CI3⁻ + Br (X = Br)", "ωB97M-V": -0.23, "PBE0-D3(BJ)": -0.23, "r²SCAN-D4": -0.43, "B2GP-PLYP-D3(BJ)": -0.18, "CCSD(T)": -0.32}, {"member": "e⁻ + CI4 → CI3⁻ + I (X = I)", "ωB97M-V": -0.83, "PBE0-D3(BJ)": -0.82, "r²SCAN-D4": -1.08, "B2GP-PLYP-D3(BJ)": -0.71, "CCSD(T)": -0.92}], "agreement": {"margin": 0.05, "all methods": {"on_each_member's_sign": {"agree": 5, "disagree": 0}, "on_each_pair's_order": {"agree": 10, "disagree": 0}}, "PBE0-D3(BJ) against ωB97M-V": {"on_each_member's_sign": {"agree": 5, "disagree": 0}, "on_each_pair's_order": {"agree": 10, "disagree": 0}, "mean_difference": -0.07, "mean_absolute_difference_as_percent_of_the_mean_size": 7.5, "mean_absolute_difference_in_changes_between_members_as_percent_of_their_mean_size": 6.1}, "r²SCAN-D4 against ωB97M-V": {"on_each_member's_sign": {"agree": 5, "disagree": 0}, "on_each_pair's_order": {"agree": 10, "disagree": 0}, "mean_difference": -0.244, "mean_absolute_difference_as_percent_of_the_mean_size": 24.6, "mean_absolute_difference_in_changes_between_members_as_percent_of_their_mean_size": 4.2}, "B2GP-PLYP-D3(BJ) against ωB97M-V": {"on_each_member's_sign": {"agree": 5, "disagree": 0}, "on_each_pair's_order": {"agree": 10, "disagree": 0}, "mean_difference": -0.036, "mean_absolute_difference_as_percent_of_the_mean_size": 10.5, "mean_absolute_difference_in_changes_between_members_as_percent_of_their_mean_size": 10.0}, "CCSD(T) against ωB97M-V": {"on_each_member's_sign": {"agree": 5, "disagree": 0}, "on_each_pair's_order": {"agree": 10, "disagree": 0}, "mean_difference": -0.14, "mean_absolute_difference_as_percent_of_the_mean_size": 14.1, "mean_absolute_difference_in_changes_between_members_as_percent_of_their_mean_size": 4.6}}}]}